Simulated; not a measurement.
{"title": "HCl breaking the Si–O back bond of (*O)₃SiF, on bare α-quartz SiO₂(0001), closed by siloxane bridges (after 1 HF)", "sort": "cleavage of a back bond", "process": "chemical etching, by neutral molecules or atoms in a vacuum, with no ions, light or solvent", "equation": "(*O)₃SiF + HCl(g) → (*O)₂SiClF + *OH", "notation": "A star marks an atom that is bound to the rest of the solid, a dot a dangling bond, and (g) one molecule or atom in the gas.", "surface": "bare α-quartz SiO₂(0001), closed by siloxane bridges. The surface had already been through (*O)₄Si + HF(g) → (*O)₃SiF + *OH. Each earlier step gave the lowest such product that a search found, whatever its barrier.", "molecules": ["HCl, hydrogen chloride"], "series": [{"series": "A molecule breaks one of a surface atom's bonds (the proton's relay: none; the surface: bare α-quartz SiO₂(0001), closed by siloxane bridges; the site: 1; the bond: to *O (a back bond); the atom's end groups: F; the atom's bonds to the solid: 3; the earlier steps: 1 × HF)", "what_changes": "the etchant", "here": "HCl"}, {"series": "A molecule breaks one of a surface atom's bonds (the etchant: HCl; the proton's relay: none; the surface: bare α-quartz SiO₂(0001), closed by siloxane bridges; the site: 1; the atom's end groups at first: none; the kind of bond: one to the solid; the earlier steps' gas: HF)", "what_changes": "the number of earlier steps on that atom", "here": "1, (*O)₃SiF, bond to *O (a back bond)"}], "method": {"slab": "The slab was cut from the bulk crystal, with five planes of Si. Its lowest layers are held at the bulk's places, and their cut bonds are capped with OH. Its top was annealed with the learned potential PET-MAD-S 1.6, and r²SCAN+rVV10 then chose among several forms. For this record DFT relaxed all but the 56 held atoms of the slab's 128 (Si₃₅H₁₅O₇₇F), in a periodic cell of 12.88 by 12.88 Å at 120° (1.44 nm²) that is 25 Å high. The cell's sides and the held atoms' places were set beforehand, with our DFT code, another plane-wave PAW code.", "dft": "Plane-wave PAW DFT in VASP 6.6.1, with a cutoff of 500 eV, the Γ point alone, Gaussian smearing of 0.01 eV and a dipole correction. Each gas is one molecule in a box, at the same cutoff. The PAW datasets are VASP's Cl_h, F_GW_new, H_GW, O_GW_new and Si, whose projectors are applied in real space on slabs. Structures were converged on r²SCAN+rVV10's own forces, to 0.03 eV/Å unless a doubt says otherwise, by our optimiser, in which a learned potential only chooses the next point. Each energy is then a single point from a fresh start, with its total moment held at a whole number. Where a closed shell on a slab had orbitals that polarise easily, or a narrow gap, a start with opposed moments was tried too, and a triplet if that won, if the gap was narrow or, in r²SCAN+rVV10, if one atom had filled and empty levels close together. A molecule with a small gap was tried at other total moments. Other methods began from r²SCAN+rVV10's moments, and on a slab kept an open shell's total. The lowest state is given, and that search can miss a lower one. The values in HSE06-D3(BJ), rev-vdW-DF2 and RPBE are such single points on r²SCAN+rVV10's structures, and not those methods' own minima or saddles. RPBE has no dispersion term, so can put a state that dispersion binds, as it does a large adsorbed molecule, far too high. Short launches in RPBE start each run, seed its spins, and print the charges of r²SCAN+rVV10's orbitals, which they then hold still. Their energies and forces, of which VASP can warn, aren't used. HSE06's exact exchange is on VASP's coarser grid (PRECFOCK = Fast), which by an estimate puts about 1% of such cases off by 0.02 to 0.05 eV, or over 10% of a small value.", "search": "Paths were searched with the potential PET-MAD (PET-MAD-S 1.6, learned from r²SCAN without spin), with D3(BJ) added. From 3 choices of reacting atoms it relaxed 112 poses with the bonds half made, tried to climb from 5 of them to saddles, and drove the bonds from 10 other starts, and found 13 paths, repeats included. 5 of the lowest paths were then tried in DFT. The record gives one that runs downhill from the gas if there is one, and otherwise the lowest, preferring those without side reactions. Each saddle has a negative curvature in DFT, and was followed down on both sides. A lower path, or another reaction altogether, may exist. Any barrier between the gas and the path's start wasn't searched for in DFT. Beside those counts, a second search from 23 new starts, with another learned potential, offered DFT two further paths. The lowest product was also sought by a second search, from new starts.", "clusters": "A value “on a cluster” is the slab's in HSE06-D3(BJ), plus the named method's less HSE06-D3(BJ)'s on H6ClFO3Si2, which is cut from each structure around the reacting atoms, with H on its 5 cut bonds. A gas is its own cluster. Those runs are PySCF's, all-electron and scalar-relativistic (X2C), with density fitting and no counterpoise correction. The functionals are in x2c-TZVPPall with added diffuse functions, and the VV10 and rVV10 terms are evaluated on densities that were converged without them. CCSD(T) is on restricted Hartree–Fock orbitals in x2c-TZVPPall, with a frozen core, and without the empty natural orbitals that MP2 and HSE06 hardly fill. MP2 adds those orbitals and the step to x2c-QZVPPall with diffuse functions, without extrapolating. Whatever the cluster leaves out, such as most of a molecule's binding by dispersion, stays the hybrid's. As a test of the cut, the change from r²SCAN+rVV10 to HSE06-D3(BJ) in the barrier differs by 0.00 eV between cluster and slab, or 0% of that value. In six steps of deposition, ωB97M-V's values on a cluster lay a mean 0.07 eV (6%) from its values on the whole slab in our DFT code, mostly binding more, and 0.19 eV (25%) for one adsorption.", "zero_point_terms": "They are harmonic, from the vibrations of 8 atoms at and around the reacting bonds, with all the others held. DFT's are from central differences of 0.03 Å, which soften the turning of an X–H, so that a free H₂'s or HF's reads up to about 200i cm⁻¹. "}, "known_errors": ["Where 17 saddles from the same search were set against experiments, mostly for small molecules on silicon and metals, r²SCAN+rVV10's energy from the gas was off by 0.38 eV on average (70% of their mean size), and too low in 16. Against seven measured activation energies of eliminations from silanes, halodisilanes and germanes in the gas, r²SCAN+rVV10 with zero-point terms was off by 0.18 eV on average (8%), and missed our mark on the changes between like reactions (0.28 eV off, or about 100% of their mean size). On those molecules ωB97M-V (7%) and CCSD(T) (5%) met our marks. The highest step of one atom's removal didn't predict the measured activation energies of eight whole etches of Si and SiO₂, and missed our mark. Three of those, all by halogens or their atoms, had a stage for which no path to a stable product was found, and the other five were off by 0.8 eV on average (about 80%). These checks, and any counts of repeated searches, are from calculations in our DFT code, another code. The quickest 26 of 28 steps that were searched afresh in both codes had the same sort of outcome, though in one a search found only a part of the path. Their r²SCAN+rVV10 barriers and other energies differed by a mean 0.018 eV (under 2%), and by at most 0.05 eV but for two reaction energies (0.13 and 0.28 eV), whose searches probably found different products. The other 2 weren't compared.", "In a random 44 steps with a whole barrier, a harder search from another seed moved that by a mean 0.04 eV (3%), and lowered no highest saddle by over 0.05 eV, but in two it found only a barrier 0.3 or 0.5 eV (5 or 48%) higher. Of eight with a partial or stray path, it lowered one by 1.05 eV (75% of those barriers' mean). Of 11 with no barrier, it gave a saddle in one. ", "Energies are electronic ones, extrapolated to no smearing, with no zero-point, thermal or entropy terms and no spin–orbit coupling. They hold for this slab and coverage, and the slab's size wasn't varied for this case.", "A surface that earlier steps prepared may not be in its lowest form. "], "reacting_bonds": {"mechanism_searched": "The reacting Si atom gains Cl, and the O atom from which it parts gains H.", "site_and_mechanism": "directly", "bonds_to_form": ["Si64–Cl129", "O83–H130"], "bonds_to_break": ["Cl129–H130", "Si64–O83"]}, "outcome": "One saddle was found on the path.", "values": [{"quantity": "barrier", "definition": "The energy of the saddle less that of the path's start.", "eV": {"r²SCAN+rVV10": 1.37, "CCSD(T) on a cluster": 1.63, "HSE06-D3(BJ)": 1.42, "rev-vdW-DF2": 1.28, "RPBE": 1.44, "ωB97M-V on a cluster": 1.49}, "agreement": "The slab's 3 methods with dispersion span 0.14 eV, or 10% of r²SCAN+rVV10's value.", "zero_point_term_to_add_eV": {"r²SCAN+rVV10": 0.01}}, {"quantity": "saddle's energy from the gas", "definition": "The energy of the saddle less that of the reactants apart. It's negative where the saddle lies below the gas's level.", "eV": {"r²SCAN+rVV10": 1.13, "CCSD(T) on a cluster": 1.41, "HSE06-D3(BJ)": 1.18, "rev-vdW-DF2": 1.06, "RPBE": 1.49, "ωB97M-V on a cluster": 1.26}, "agreement": "The slab's 3 methods with dispersion agree on the sign, and span 0.12 eV, or 11% of r²SCAN+rVV10's value. RPBE, without dispersion, has the same sign as r²SCAN+rVV10.", "zero_point_term_to_add_eV": {"r²SCAN+rVV10": 0.04}}, {"quantity": "reverse barrier", "definition": "The energy of the saddle less that of the path's end.", "eV": {"r²SCAN+rVV10": 0.35, "CCSD(T) on a cluster": 0.47, "HSE06-D3(BJ)": 0.36, "rev-vdW-DF2": 0.32, "RPBE": 0.41, "ωB97M-V on a cluster": 0.44}, "agreement": "The slab's 3 methods with dispersion span 0.04 eV, or 11% of r²SCAN+rVV10's value.", "zero_point_term_to_add_eV": {"r²SCAN+rVV10": -0.07}}, {"quantity": "largest rise", "definition": "Each method's own largest rise from one state to a later one, between the reactants and the products, among the states that it calculated. In r²SCAN+rVV10 it's from the path's start to the saddle.", "eV": {"r²SCAN+rVV10": 1.37, "CCSD(T) on a cluster": 1.63, "HSE06-D3(BJ)": 1.42, "rev-vdW-DF2": 1.28, "RPBE": 1.49, "ωB97M-V on a cluster": 1.49}, "agreement": "The slab's 3 methods with dispersion span 0.14 eV, or 10% of r²SCAN+rVV10's value.", "zero_point_term_to_add_eV": {"r²SCAN+rVV10": 0.01}}, {"quantity": "adsorption energy", "definition": "The energy of the path's start less that of the reactants apart. It's negative where the gas binds, before it reacts. Only places near the reacting sites were searched.", "eV": {"r²SCAN+rVV10": -0.24, "CCSD(T) on a cluster": -0.23, "HSE06-D3(BJ)": -0.25, "rev-vdW-DF2": -0.23, "RPBE": 0.05, "ωB97M-V on a cluster": -0.23}, "agreement": "The slab's 3 methods with dispersion agree on the sign, and span 0.02 eV, or 8% of r²SCAN+rVV10's value. RPBE, without dispersion, has the opposite sign to r²SCAN+rVV10.", "zero_point_term_to_add_eV": {"r²SCAN+rVV10": 0.03}}, {"quantity": "reaction energy", "definition": "The energy of the path's end less that of the reactants apart. It's negative where the step releases energy. The product is the minimum in which this path ends, and may not be the lowest.", "eV": {"r²SCAN+rVV10": 0.77, "CCSD(T) on a cluster": 0.94, "HSE06-D3(BJ)": 0.82, "rev-vdW-DF2": 0.73, "RPBE": 1.08, "ωB97M-V on a cluster": 0.82}, "agreement": "The slab's 3 methods with dispersion agree on the sign, and span 0.09 eV, or 12% of r²SCAN+rVV10's value. RPBE, without dispersion, has the same sign as r²SCAN+rVV10.", "zero_point_term_to_add_eV": {"r²SCAN+rVV10": 0.11}}, {"quantity": "reaction energy to the lowest product found", "definition": "The same equation's energy, to the lowest product of a separate search over sites and conformers, which a learned potential proposed and DFT relaxed. No path to that product was calculated. This case's series take this value. Its route or site: directly. In it Si64 is bonded to F127, O83, O120 and Cl129; O71 is bonded to H130 and Si86; Cl129 is bonded to Si64; H130 is bonded to O71.", "eV": {"r²SCAN+rVV10": 0.16, "HSE06-D3(BJ)": 0.16, "rev-vdW-DF2": 0.16, "RPBE": 0.5}, "agreement": "The slab's 3 methods with dispersion agree on the sign, and span 0.00 eV, or 0% of r²SCAN+rVV10's value. RPBE, without dispersion, has the same sign as r²SCAN+rVV10."}], "rate_constants": {"about": "log₁₀ of rates in s⁻¹ over one saddle at one site, by harmonic transition-state theory. Each takes its method's energies, and r²SCAN+rVV10's quantum vibrations of the atoms that the zero-point terms cover, with those under 50 cm⁻¹ raised to that. The spread is that of the methods with dispersion. It isn't the whole error, since tunnelling, other paths, anharmonic motion and the other atoms' entropy are left out. None is given where a barrier is too low for the theory, or from a molecule that the method binds by under 3kT. They haven't been checked against measurements, and aren't rates of growth or etching.", "tables": [{"of": "From the gas over the saddle. It's for a free site and an ideal gas at 1 Torr, and holds while adsorbed molecules mostly desorb again. None is given where they would mostly fill the site.", "rates": [{"celsius": 25, "log10_per_second": {"r²SCAN+rVV10": -17.2, "CCSD(T) on a cluster": -21.9, "HSE06-D3(BJ)": -18.1, "rev-vdW-DF2": -16.0, "RPBE": -23.3, "ωB97M-V on a cluster": -19.5}, "spread_in_decades": 5.9}, {"celsius": 250, "log10_per_second": {"r²SCAN+rVV10": -8.9, "CCSD(T) on a cluster": -11.6, "HSE06-D3(BJ)": -9.4, "rev-vdW-DF2": -8.2, "RPBE": -12.4, "ωB97M-V on a cluster": -10.2}, "spread_in_decades": 3.4}, {"celsius": 600, "log10_per_second": {"r²SCAN+rVV10": -4.4, "CCSD(T) on a cluster": -6.0, "HSE06-D3(BJ)": -4.6, "rev-vdW-DF2": -3.9, "RPBE": -6.4, "ωB97M-V on a cluster": -5.1}, "spread_in_decades": 2.1}]}, {"of": "From the path's start over the saddle. The molecule can desorb instead, so this doesn't rank gases by how readily they react.", "rates": [{"celsius": 25, "log10_per_second": {"r²SCAN+rVV10": -11.9, "CCSD(T) on a cluster": -16.4, "HSE06-D3(BJ)": -12.8, "rev-vdW-DF2": -10.4, "RPBE": null, "ωB97M-V on a cluster": -14.0}, "spread_in_decades": 6.0}, {"celsius": 250, "log10_per_second": {"r²SCAN+rVV10": -2.2, "CCSD(T) on a cluster": -4.7, "HSE06-D3(BJ)": -2.7, "rev-vdW-DF2": -1.3, "RPBE": null, "ωB97M-V on a cluster": -3.4}, "spread_in_decades": 3.4}]}, {"of": "Backwards from the path's end over the saddle.", "rates": [{"celsius": 25, "log10_per_second": {"r²SCAN+rVV10": 7.4, "CCSD(T) on a cluster": 5.5, "HSE06-D3(BJ)": 7.2, "rev-vdW-DF2": 7.9, "RPBE": 6.4, "ωB97M-V on a cluster": 5.9}, "spread_in_decades": 2.4}, {"celsius": 250, "log10_per_second": {"r²SCAN+rVV10": 9.3, "CCSD(T) on a cluster": 8.2, "HSE06-D3(BJ)": 9.3, "rev-vdW-DF2": 9.6, "RPBE": 8.8, "ωB97M-V on a cluster": 8.5}, "spread_in_decades": 1.4}, {"celsius": 600, "log10_per_second": {"r²SCAN+rVV10": 10.3, "CCSD(T) on a cluster": 9.7, "HSE06-D3(BJ)": 10.3, "rev-vdW-DF2": 10.5, "RPBE": 10.0, "ωB97M-V on a cluster": 9.9}, "spread_in_decades": 0.8}]}]}, "states": {"about": "All of these are r²SCAN+rVV10's, unless a key names another method. An atom's number is its place in the cell, and a bonded neighbour is any atom within about 1.3 times the sum of the covalent radii, which at a saddle can be a mere contact. Energies count from the surface before the step, with any arriving gas far away. An imaginary wavenumber is from DFT's curvature along a direction that the optimiser's model gave, so its size is roughly a lower limit. Stiff vibrations are the harmonic ones above 1300 cm⁻¹, of the atoms around the reacting bonds alone. A slab's gap and edges are those of the whole thin slab at its k-points, surface states and underside included, so they aren't the material's own. Where a molecule has no bound empty level, its LUMO is a state of its box. The dipole is the whole cell's, and is positive where its positive end is on top. Bader's charges are from VASP's smooth valence density, in basins that critic2 found, and in tests lay up to 0.23 e from those of our DFT code (about 6% of Si's, and 10% of H's). ", "in_order": [{"state": "the surface before the step", "is": "a minimum", "lengths_Å": {"Si64–O83": 1.6}, "bonded_neighbours_Å": {"Si64": "F127 1.57, O83 1.60, O71 1.60, O120 1.61", "O83": "Si64 1.60, Si90 1.60"}, "bader_charges_e": {"Si64": 3.27, "O83": -1.62}, "gap_eV": {"r²SCAN+rVV10": 6.24, "HSE06-D3(BJ)": 7.43}, "band_edges_from_the_vacuum_eV": {"r²SCAN+rVV10": {"highest_filled": -8.63, "lowest_empty": -2.39}, "HSE06-D3(BJ)": {"highest_filled": -9.56, "lowest_empty": -2.13}}, "dipole_e_Å": -0.46, "angles_deg": {"Si64–O83–Si90": 137}}, {"state": "the arriving gas", "is": "a molecule of HCl", "lengths_Å": {"Cl129–H130": 1.28}, "stiff_vibrations_per_cm": [2979], "bonded_neighbours_Å": {"Cl129": "H130 1.28", "H130": "Cl129 1.28"}, "bader_charges_e": {"Cl129": -0.3, "H130": 0.3}, "homo_lumo_gap_eV": {"r²SCAN+rVV10": 7.79, "HSE06-D3(BJ)": 8.3}}, {"state": "the path's start", "is": "a minimum", "energy_eV": -0.24, "lengths_Å": {"Si64–Cl129": 4.1, "O83–H130": 2.64, "Cl129–H130": 1.28, "Si64–O83": 1.6}, "stiff_vibrations_per_cm": [2929], "bonded_neighbours_Å": {"Si64": "F127 1.57, O83 1.60, O71 1.61, O120 1.61", "O83": "Si64 1.60, Si90 1.61", "Cl129": "H130 1.28", "H130": "Cl129 1.28"}, "bader_charges_e": {"Si64": 3.27, "O83": -1.62, "Cl129": -0.33, "H130": 0.33, "sum over the atoms from the gas": 0.0}, "gap_eV": {"r²SCAN+rVV10": 5.64, "HSE06-D3(BJ)": 6.61}, "dipole_e_Å": -0.71}, {"state": "the saddle", "is": "a saddle", "energy_eV": 1.13, "lengths_Å": {"Si64–Cl129": 2.44, "O83–H130": 1.09, "Cl129–H130": 1.71, "Si64–O83": 1.74}, "angles_deg": {"H130–Cl129–Si64": 59, "O83–Si64–Cl129": 73, "Cl129–H130–O83": 132, "Si64–O83–H130": 96}, "imaginary_wavenumber_per_cm": 257, "stiff_vibrations_per_cm": [2041], "bonded_neighbours_Å": {"Si64": "F127 1.58, O71 1.61, O120 1.66, O83 1.74, Cl129 2.44", "O83": "H130 1.09, Si90 1.67, Si64 1.74", "Cl129": "Si64 2.44", "H130": "O83 1.09"}, "bader_charges_e": {"Si64": 3.22, "O83": -1.56, "Cl129": -0.66, "H130": 0.63, "sum over the atoms from the gas": -0.03}, "gap_eV": {"r²SCAN+rVV10": 5.22, "HSE06-D3(BJ)": 6.17}, "dipole_e_Å": -0.74}, {"state": "the path's end", "is": "a minimum", "energy_eV": 0.77, "lengths_Å": {"Si64–Cl129": 2.03, "O83–H130": 0.96, "Cl129–H130": 2.71, "Si64–O83": 2.66}, "stiff_vibrations_per_cm": [3780], "bonded_neighbours_Å": {"Si64": "F127 1.58, O71 1.60, O120 1.63, Cl129 2.03", "O83": "H130 0.96, Si90 1.61", "Cl129": "Si64 2.03", "H130": "O83 0.96"}, "bader_charges_e": {"Si64": 3.19, "O83": -1.46, "Cl129": -0.74, "H130": 0.67, "sum over the atoms from the gas": -0.07}, "gap_eV": {"r²SCAN+rVV10": 6.03, "HSE06-D3(BJ)": 7.08}, "dipole_e_Å": -0.44}]}, "structures": {"about": "Positions in Å of the reacting groups and the atoms that hold them, with the vacuum along +z. The minima and saddles are r²SCAN+rVV10's. The slab is periodic in its plane, so two bonded atoms may be printed a cell apart.", "the path's start": "Si64 -1.22 3.50 14.59; O71 -0.30 4.65 13.95; O83 -2.77 3.78 14.26; Si90 -3.91 3.04 13.41; O120 -0.84 2.07 13.96; F127 -1.00 3.47 16.14; Cl129 -3.47 6.12 16.79; H130 -3.58 5.96 15.53", "the saddle": "Si64 -1.04 3.52 14.83; O71 -0.30 4.65 13.96; O83 -2.76 3.62 14.54; Si90 -3.86 2.97 13.46; O120 -0.93 2.18 13.84; F127 -0.26 2.93 16.07; Cl129 -1.93 5.10 16.46; H130 -2.95 4.37 15.30", "the path's end": "Si64 -0.52 3.46 15.15; O71 -0.23 4.74 14.23; O83 -2.80 4.05 13.92; Si90 -3.96 3.13 13.28; O120 -0.70 2.18 14.16; F127 0.77 3.26 16.04; Cl129 -1.92 3.63 16.61; H130 -3.11 4.79 14.46"}, "notes_on_the_results": {"doubts": ["Its highest filled level lies at its back."]}, "run_times": ["search for the lowest product with the learned potential PET-MAD and D3(BJ), 2 runs (128 to 130 atoms): 318 to 447 s each on 16 vCPUs (AMD EPYC).", "relaxations with the learned potential PET-MAD and D3(BJ), 2 runs (128 atoms): 49 to 344 s each on 8 vCPUs (AMD EPYC).", "search for the step's paths with the learned potential PET-MAD and D3(BJ) (130 atoms): 924 s on 16 vCPUs (Intel Xeon).", "starts for a second search with the learned potential PET-MAD and D3(BJ) (130 atoms): 400 s on 8 vCPUs (AMD EPYC).", "searches for saddles and their ends with a learned potential, and not DFT (130 atoms): 29 s on one shared H100.", "single points on a second search's paths with the learned potential PET-MAD and D3(BJ) (130 atoms): 108 s on 4 vCPUs (AMD EPYC).", "first guesses at the step's saddles with the learned potential PET-MAD and D3(BJ) (130 atoms): 252 s on 16 vCPUs (Intel Xeon).", "relaxations with a learned potential, and not DFT (130 atoms): 49 s on one shared H100.", "checks of the proposed structures with the learned potential PET-MAD and D3(BJ) (130 atoms): 24 s on 8 vCPUs (Intel Xeon).", "single points of a molecule or a capped cluster in HSE06-D3(BJ), ωB97M-V, r²SCAN+rVV10, in a triple-zeta basis, in PySCF, 5 runs (2 to 13 atoms): 6 to 77 s each on 8 vCPUs (AMD EPYC, Intel Xeon).", "CCSD(T) of a molecule or a capped cluster in a triple-zeta basis, with MP2 in a quadruple-zeta one, in PySCF, 2 runs (2 to 11 atoms): 8 to 82 s each on 8 vCPUs (AMD EPYC, Intel Xeon).", "CCSD(T) of a molecule or a capped cluster in a triple-zeta basis, with MP2 in a quadruple-zeta one, in PySCF, 3 runs (13 atoms): 202 to 357 s each on 16 vCPUs (AMD EPYC)."]}